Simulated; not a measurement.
{"formula": "AgVWO6", "space_group": "P-31c", "property": "band gap under pressure", "method": {"name": "r²SCAN, from cells of slightly less and more volume with the shape and atoms relaxed, at 0 K", "program": "dft", "known_error": "In our tests of r²SCAN on nine mostly stiff crystals without moments, the gap's dE/d ln V was on average 1.0 eV from the measured one and its dE/dP 7 meV per GPa, though a soft crystal's error per GPa can be many times that."}, "notes": ["The slopes leave out spin–orbit coupling, which can change them.", "The remaining notes are on the crystal's structure and ground state.", "r²SCAN puts Cu's and Ag's filled d levels too high, so such a compound's gap is typically 0.8 to 1.5 eV too narrow, and can close."], "values": {"gap_slope_with_pressure_meV_per_GPa": -31.5, "gap_slope_with_log_volume_eV": 2.24, "least_direct_gap_slope_with_log_volume_eV": 2.16, "hydrostatic_bulk_modulus_GPa": 71.1}, "structure": {"cell": {"a": 5.041, "c": 9.904}, "sites": [["Ag", "2b", 0, 0, 0], ["V", "2c", "1/3", "2/3", 0.25], ["W", "2d", "2/3", "1/3", 0.25], ["O", "12i", 0.0057, 0.3834, 0.1431]], "relaxed_in": "r²SCAN", "starting_structure": "a calculated one from the Alexandria database"}, "ground_state": {"method": "r²SCAN", "program": "dft", "energy_above_hull_meV_per_atom": 94, "band_gap_eV": 0.68, "band_gap_with_spin_orbit_eV": 0.65, "magnetic_order": "none"}, "notes_on_the_results": {"notes": ["With 2% less and more volume (steps of 0.02 in ln V), and the shape and atoms relaxed, the pressure changes by +1.54 and −1.31 GPa, which is a bulk modulus of 71.1 GPa. Each 1% of volume changes a by 0.09% and c by 0.81%.", "The r²SCAN gap changes by −43 meV when squeezed and by +46 meV when stretched, so dE/d ln V is 2.24 eV and dE/dP is −31.5 meV per GPa.", "The least direct gap changes by −42 meV when squeezed and by +45 meV when stretched, so its dE/d ln V is 2.16 eV and its dE/dP is −30.4 meV per GPa."]}, "run_times": {"this_property": ["r²SCAN relaxation in a fixed cell, 5 runs (18 atoms, 256 k-points): from 10 s (1 step) to 13 s (4 steps) on 16 vCPUs (AMD EPYC), summing to 57 s.", "r²SCAN single point with band energies, 3 runs (18 atoms, bands at 31 k-points): from 11 s (108 k-points) to 12 s (144 k-points) on 4 vCPUs (AMD EPYC), summing to 35 s.", "Together these used 18 vCPU-minutes."]}}